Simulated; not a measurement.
{"formula": "K3Cu2O4", "space_group": "Cmcm", "property": "dielectric response", "method": {"name": "r²SCAN finite displacements for the vibrations and the Born charges, by forces and Berry phases, and HSE06 perturbation theory for the electronic permittivity, at 0 K, in its magnetic order and averaged over that order's domains", "program": "dft", "known_error": "In our tests of this method on magnetic insulators in which HSE06 gave a value, most of them with a U, the electronic permittivity was typically 5% from the measured one (12 crystals, whose mean errors reached 10%), and the static one typically 7% (15, many measured at room temperature, whose mean errors reached 21%)."}, "notes": ["Perturbation theory here doesn't take r²SCAN with spin, so the electronic permittivity is HSE06's, on the same structure.", "The indices and the reflectance, at normal incidence, hold well below the gap and above the vibrations, and the polarisability is by Clausius and Mossotti's relation. A single permittivity is a mean over directions, and the single index and the reflectance follow from the mean electronic permittivity. The principal indices are listed lowest first, and the birefringence is their spread.", "Tensors have x along a and y in the plane of a and b, and a Born tensor is that of the atom at its site's listed position, with a row for each direction of the field. An element's sites are numbered in the structure's order.", "The listed frequencies are harmonic, at Γ and transverse, with each degenerate set given once. Stability away from Γ wasn't calculated.", "The remaining notes are on the crystal's structure and ground state.", "r²SCAN can choose the wrong magnetic order, or give one to a crystal that really has none."], "caution": "Some of these results are doubtful; see the notes after them.", "structure": {"cell": {"a": 6.084, "b": 8.984, "c": 10.823}, "sites": [["K", "4c", 0, 0.304, 0.25], ["K", "8f", 0, 0.3474, 0.5678], ["Cu", "4a", 0, 0, 0], ["Cu", "4c", 0, 0.9361, 0.25], ["O", "16h", 0.2047, 0.0641, 0.6128]], "relaxed_in": "r²SCAN", "starting_structure": "a calculated one from the Materials Project"}, "values": {"static_permittivity": null, "electronic_permittivity": 3.33, "ionic_permittivity": null, "refractive_index": 1.82, "principal_refractive_indices": [1.612, 1.758, 2.072], "birefringence": 0.46, "reflectance_below_the_gap": 0.085, "electronic_polarisability_Å3_per_formula_unit": 15.4, "static_permittivity_tensor": null, "electronic_permittivity_tensor": [[3.09, 0, 0], [0, 2.6, 0], [0, 0, 4.29]], "born_charges_e": [{"site": "K1", "mean": 1.26, "tensor": [[1.47, 0, 0], [0, 1.1, 0], [0, 0, 1.22]]}, {"site": "K2", "mean": 1.16, "tensor": [[1.28, 0, 0], [0, 1.29, -0.2], [0, -0.08, 0.91]]}, {"site": "Cu1", "mean": 0.85, "tensor": [[1.15, 0, 0], [0, 0.27, -0.52], [0, -1.05, 1.12]]}, {"site": "Cu2", "mean": 1.81, "tensor": [[0.93, 0, 0], [0, -0.04, 0], [0, 0, 4.53]]}, {"site": "O", "mean": -1.56, "tensor": [[-1.53, -0.26, -0.16], [-0.26, -0.98, -0.01], [-0.62, -0.35, -2.17]]}], "infrared_active_frequencies_cm-1": [9, 120, 121, 135, 141, 155, 170, 173, 175, 183, 206, 232, 245, 262, 335, 335, 494, 503, 512, 600, 612, 644], "permittivity_that_each_adds": null, "other_optical_frequencies_cm-1": [83, 93, 94, 106, 123, 126, 130, 139, 140, 156, 170, 172, 174, 174, 194, 196, 212, 256, 270, 318, 413, 433, 489, 520, 528, 568, 584, 585, 603], "highest_polar_longitudinal_frequency_cm-1": 656}, "ground_state": {"method": "r²SCAN", "program": "dft", "energy_above_hull_meV_per_atom": 0, "magnetic_order": "antiferromagnetic"}, "notes_on_the_results": {"notes": ["The static permittivity is too unsure to count as a result. A polar vibration, at 9 cm⁻¹, is too near zero to tell whether the crystal would distort, since for such a vibration a real frequency under 55 cm⁻¹ can't be told from an imaginary one. As calculated, the static permittivity would be 6.15 along a, 5.21 along b and 26.4 along c, with a mean of 12.6. The polar vibrations' mean frequency, weighted by what each adds and taken over inverse squares, is only roughly 12 cm⁻¹.", "The lowest optical vibration's kinetic energy is 36% K, 33% Cu and 31% O, and the highest one's 76% O and 24% Cu.", "Where the gap without exact exchange is narrow or closed, as it is here, HSE06's electronic permittivity can be far off.", "The structure's symmetry forbids piezoelectricity.", "For comparison, the crystal was relaxed again and calculated wholly in PBEsol, with a U of 7 eV on Cu. Its volume there is 0.6% smaller. Its gap on the k-mesh is then 0.61 eV. That gives a mean electronic permittivity of 4.22 and no firm static one, with the lowest vibration at 13 cm⁻¹. That relaxation, and any run in PBEsol with phonons or Berry phases, count in this record's times, but not in its values.", "The remaining notes are on the crystal's structure and ground state.", "Without a U, the gap in r²SCAN of a compound with moments on an open d shell can be several times too narrow."]}, "run_times": {"this_property": ["r²SCAN finite-difference Γ-point phonons with their ground state (36 atoms, 72 k-points, spin-polarised): 48 min on 16 vCPUs (AMD EPYC).", "r²SCAN single point with Berry-phase polarisation, 30 runs (36 atoms, 112 k-points, spin-polarised): 64 s to 5.6 min each on 16 vCPUs, summing to 81 min.", "HSE06 single point (36 atoms, 16 k-points, spin-polarised): 2.4 min on 16 vCPUs (AMD EPYC).", "HSE06 DFPT permittivity and Born charges with their ground state (36 atoms, 16 k-points, further k-points of its own for the field's response, spin-polarised): 28 min on 32 vCPUs (AMD EPYC).", "PBEsol+U single point, 4 runs (36 atoms, spin-polarised): from 14 s (20 k-points) to 58 s (96 k-points) on 16 vCPUs (AMD EPYC), summing to 2.0 min.", "PBEsol+U search for the lowest filling of the orbitals (36 atoms, 6 k-points, spin-polarised, light settings): 39 s on 4 vCPUs (AMD EPYC).", "PBEsol+U relaxation (36 atoms, 45 k-points, spin-polarised, 5 steps): 54 s on 16 vCPUs (AMD EPYC).", "PBEsol+U single point with band energies, 2 runs (36 atoms, 72 k-points, spin-polarised): 69 s (bands at 56 k-points) and 75 s (bands at 102 k-points) on 16 vCPUs (AMD EPYC).", "PBEsol+U DFPT Γ-point phonons, permittivity and Born charges with their ground state (36 atoms, 72 k-points, further k-points of its own for the field's response, spin-polarised): 24 min on 16 vCPUs (AMD EPYC).", "Together these used 58 vCPU-hours."]}}